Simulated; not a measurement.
{"formula": "Ba2Pt6AsP", "space_group": "R-3m", "property": "plasma frequency and Fermi velocity", "method": {"name": "r²SCAN", "program": "The DFT code and BoltzTraP2 26.3.1", "known_error": "In our tests on 28 metals, its plasma frequencies missed the measured ones by 13% in the median and were mostly too high, most of all in the magnets Fe and FeSn, at 1.7 and 2.6 times the measured."}, "notes": ["BoltzTraP2 interpolated the bands from 288 irreducible k-points. The sums over the Fermi surface are at 300 K, without spin–orbit coupling. The plasma frequency is Drude's, unscreened. All electrons are taken to have one mean free path λ, which isn't calculated. Correlations that make electrons heavier are left out."], "values": {"plasma_frequency_eV": 3.1, "rms_fermi_velocity_1e5_m_per_s": 4.17, "resistivity_times_mean_free_path_1e-16_ohm_m2": 22.6, "lowest_plasma_frequency_eV": 2.1, "highest_plasma_frequency_eV": 3.49, "resistivity_times_mean_free_path_along_best_axis_1e-16_ohm_m2": 18.4, "resistivity_times_mean_free_path_along_worst_axis_1e-16_ohm_m2": 41.8}, "structure": {"cell": {"a": 6.566, "c": 16.841}, "sites": [["Ba", "6c", 0, 0, 0.2891], ["Pt", "18h", 0.1409, 0.8591, 0.1151], ["As", "3a", 0, 0, 0], ["P", "3b", 0, 0, 0.5]], "relaxed_in": "r²SCAN", "starting_structure": "a calculated one from the Alexandria database"}, "ground_state": {"method": "r²SCAN", "program": "dft", "energy_above_hull_meV_per_atom": 53, "magnetic_order": "none"}, "notes_on_the_results": {"notes": ["The plasma frequency is 3.49 eV in the ab plane and 2.10 along c, with a root mean square of 3.10. On their own k-mesh, these sums have 0.44 states per eV and atom at the Fermi level.", "The resistivity times λ is 18.4 × 10⁻¹⁶ Ω m² in the ab plane and 41.8 along c, with a harmonic mean of 22.6."]}, "run_times": {"this_property": ["r²SCAN single point with band energies (10 atoms, 6×6×6 k-mesh, bands at 44 k-points): 23 s on 4 vCPUs (AMD EPYC).", "r²SCAN single point with band energies, 4 runs (10 atoms, 6×6×6 k-mesh): from 13 s (bands at 288 k-points) to 26 s (bands at 320 k-points) on 16 vCPUs (AMD EPYC), summing to 69 s.", "BoltzTraP2, band interpolation and Boltzmann transport, 3 runs (10 atoms, 6 bands): from 4 s (44 irreducible k-points) to 5 s (288 irreducible k-points) on 4 vCPUs (AMD EPYC), summing to 13 s.", "Together these used 21 vCPU-minutes."]}}